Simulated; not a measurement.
{"material": "amorphous Be₀.₆Zr₀.₄O₁.₄ on GaN", "family": "amorphous insulators on GaN and silicon carbide", "design": {"channel": "GaN", "host": "Be", "guest": "Zr", "share": 0.4, "nitrogen": 0}, "what": "one cell of amorphous Be₀.₆Zr₀.₄O₁.₄", "formula": "Be30Zr20O70", "method": "Quenched from the melt with the learned potential PET-MAD, which also gave the vibrations, and relaxed with its cell in r²SCAN (our DFT code). The gap with vibrations is from one snapshot, so its difference from the gap at rest is noisy. A gap is at Γ. It passes over one filled level for every 20 anions, and up to as many empty ones that are spread over fewer than ten atoms. The optical permittivity is from r²SCAN in VASP.", "check_against_measurements": {"summary": "Barriers for holes were compared with 18 photoemission values from three groups, mostly of simple oxides on GaN. A change of insulator within one group's values was 0.63 eV off, against 1.03 eV for predicting no change, but among the metal oxides alone it was hardly better than predicting no change. Barriers for electrons failed the same check (1.6 eV off, no better than no change), and oxynitrides, the interface's own dipole and the other properties are unchecked.", "properties": {"barrier for holes": {"bar": "missed, with an error in a change of 0.63 eV, where 0.5 was allowed and predicting no change gives 1.03", "least_change_taken_as_resolved": "0.65 eV"}}, "failed": {"barrier for electrons": "an error in a change of 1.63 eV, against a bar of 0.50 and 1.60 for predicting no change"}}, "known_limit": "Against 12 measured cases on GaN and SiC, ten of this method's conduction edges were within about 0.8 eV, as often high as low. MgO's was about 3 eV too low, and that of an oxide of Al and Ti 1.5 eV too high. So a change in the barrier for electrons between insulators was no better than predicting none.", "caveats": ["By our own rule, a cell is partly crystallised if its cations' strongest Bragg peak is over half a perfect crystal's. Glassy ones have 0.15 to 0.4 of it, and some lie between.", "The hybrid's gaps of these glasses can miss those of real films by about 2 eV either way. Silica's is 9.9 eV against a measured 8.9 (Afanas'ev and Stesmans, 2000), and MgO's barriers on GaN are 2.3 eV for holes and 0.1 for electrons, against a measured 1.2 and 2.8 (Supardan and colleagues, 2019)."], "quench_ps": 14.7, "partly_crystallised": false, "density_g_cm3": 3.985, "optical_permittivity_zz": 3.529, "gap_ev": {"r2scan": 4.711, "hse06": 5.85, "dielectric_dependent_pbe0": 6.952, "dielectric_dependent_pbe0_with_vibrations": 6.579}, "cations": {"Be": {"anions_around": 3.767, "median_bond_angstrom": 1.62}, "Zr": {"anions_around": 6.2, "median_bond_angstrom": 2.107}}, "largest_force_left_ev_angstrom": 0.028, "structure_from_learned_potential": {"lattice_angstrom": [[11.06, 0.0, 0.0], [0.0, 11.06, 0.0], [0.0, 0.0, 11.06]], "sites_fractional": [["O", 0.2683, 0.2418, 0.9719], ["Be", 0.0175, 0.0252, 0.1461], ["O", 0.0659, 0.4749, 0.5584], ["O", 0.4598, 0.8036, 0.0223], ["Be", 0.8846, 0.5176, 0.8211], ["O", 0.3485, 0.8074, 0.2442], ["Be", 0.3099, 0.3299, 0.098], ["Zr", 0.6281, 0.5175, 0.2046], ["O", 0.8763, 0.0204, 0.0877], ["Be", 0.2294, 0.7896, 0.6909], ["O", 0.6424, 0.8706, 0.3362], ["O", 0.2016, 0.4914, 0.347], ["O", 0.4564, 0.3674, 0.5752], ["Zr", 0.3932, 0.1767, 0.5591], ["O", 0.3697, 0.9953, 0.5139], ["O", 0.4209, 0.2446, 0.1492], ["O", 0.9501, 0.53, 0.3715], ["O", 0.8141, 0.5419, 0.1933], ["Be", 0.0734, 0.4707, 0.4177], ["Be", 0.1656, 0.1869, 0.6737], ["O", 0.0262, 0.2869, 0.9537], ["O", 0.2151, 0.9266, 0.6831], ["O", 0.9031, 0.2503, 0.1629], ["O", 0.6742, 0.2762, 0.6705], ["O", 0.6922, 0.3417, 0.2333], ["Be", 0.5868, 0.5703, 0.9065], ["Zr", 0.8409, 0.6755, 0.3551], ["Zr", 0.997, 0.7365, 0.8736], ["Be", 0.3351, 0.7948, 0.0882], ["Be", 0.7154, 0.8858, 0.4692], ["O", 0.6137, 0.8552, 0.5623], ["Be", 0.3409, 0.5736, 0.9952], ["O", 0.0758, 0.3113, 0.7116], ["Be", 0.714, 0.4046, 0.7201], ["Zr", 0.5116, 0.7513, 0.3267], ["O", 0.8468, 0.6519, 0.8015], ["O", 0.6723, 0.8966, 0.0798], ["Be", 0.6764, 0.26, 0.5249], ["O", 0.0347, 0.048, 0.298], ["Zr", 0.9561, 0.968, 0.5009], ["O", 0.3526, 0.761, 0.6279], ["O", 0.1399, 0.6916, 0.7396], ["O", 0.3287, 0.2646, 0.3984], ["Zr", 0.8512, 0.1873, 0.9949], ["O", 0.6206, 0.4917, 0.7824], ["Zr", 0.1588, 0.1887, 0.3367], ["O", 0.6672, 0.6231, 0.3655], ["Be", 0.0283, 0.2252, 0.8211], ["O", 0.8919, 0.163, 0.8175], ["Be", 0.6068, 0.0314, 0.0498], ["Be", 0.5952, 0.7776, 0.0552], ["O", 0.6347, 0.0987, 0.1832], ["O", 0.4578, 0.863, 0.8203], ["O", 0.0952, 0.7142, 0.2587], ["O", 0.5698, 0.197, 0.4527], ["Be", 0.1393, 0.9427, 0.0051], ["Be", 0.0006, 0.4272, 0.971], ["O", 0.3112, 0.4687, 0.0857], ["O", 0.2997, 0.217, 0.7104], ["O", 0.2715, 0.0485, 0.2602], ["O", 0.8479, 0.8054, 0.4833], ["O", 0.5648, 0.6874, 0.1691], ["Be", 0.3187, 0.2784, 0.8421], ["Zr", 0.1476, 0.5019, 0.7178], ["O", 0.8496, 0.4284, 0.7114], ["O", 0.2841, 0.9251, 0.0222], ["O", 0.0744, 0.8915, 0.1298], ["Zr", 0.5497, 0.2393, 0.2752], ["Zr", 0.8714, 0.3697, 0.2874], ["O", 0.1895, 0.2676, 0.1716], ["Be", 0.7231, 0.4196, 0.9741], ["Be", 0.9943, 0.7749, 0.1585], ["Be", 0.7583, 0.7395, 0.863], ["O", 0.3098, 0.5329, 0.6094], ["O", 0.1333, 0.9012, 0.4613], ["O", 0.8373, 0.8455, 0.902], ["O", 0.9357, 0.144, 0.5801], ["Zr", 0.168, 0.565, 0.1734], ["O", 0.1146, 0.0862, 0.0512], ["O", 0.7069, 0.2882, 0.9415], ["Be", 0.3566, 0.6518, 0.5553], ["Zr", 0.3656, 0.4462, 0.4299], ["O", 0.4757, 0.0489, 0.9913], ["Be", 0.953, 0.0831, 0.7142], ["Zr", 0.1817, 0.8834, 0.2886], ["O", 0.0316, 0.5223, 0.8607], ["O", 0.0288, 0.3165, 0.394], ["O", 0.0953, 0.1069, 0.7693], ["Zr", 0.7648, 0.9712, 0.2394], ["O", 0.469, 0.2959, 0.8405], ["O", 0.492, 0.4306, 0.3019], ["O", 0.9707, 0.9433, 0.6772], ["O", 0.8709, 0.8085, 0.2325], ["O", 0.6325, 0.7095, 0.9188], ["O", 0.7932, 0.0111, 0.4172], ["O", 0.0873, 0.8932, 0.8858], ["O", 0.7888, 0.3234, 0.4592], ["Be", 0.4868, 0.7428, 0.8926], ["Be", 0.7821, 0.9397, 0.9855], ["Be", 0.9062, 0.5564, 0.0805], ["Zr", 0.9394, 0.3281, 0.5797], ["O", 0.2597, 0.6772, 0.0523], ["O", 0.0282, 0.4721, 0.1098], ["O", 0.4176, 0.633, 0.4331], ["O", 0.853, 0.4702, 0.9661], ["O", 0.186, 0.1304, 0.5323], ["O", 0.7043, 0.0624, 0.9377], ["O", 0.438, 0.599, 0.8874], ["Be", 0.1306, 0.2291, 0.0339], ["Be", 0.421, 0.9211, 0.947], ["O", 0.9721, 0.6836, 0.0491], ["O", 0.2792, 0.4235, 0.8201], ["Be", 0.1046, 0.9649, 0.7625], ["Zr", 0.4425, 0.4511, 0.7404], ["Be", 0.225, 0.9832, 0.5516], ["Zr", 0.6058, 0.179, 0.818], ["Zr", 0.317, 0.0996, 0.0873], ["Zr", 0.47, 0.9069, 0.6443], ["O", 0.5138, 0.0861, 0.6889], ["O", 0.6186, 0.4945, 0.0243]]}, "structure_after_r2scan": {"lattice_angstrom": [[11.039, -0.113, 0.079], [-0.113, 11.336, -0.074], [0.079, -0.074, 10.707]], "sites_fractional": [["O", 0.2703, 0.2386, 0.972], ["Be", 0.0195, 0.0222, 0.1438], ["O", 0.0629, 0.4766, 0.5671], ["O", 0.4659, 0.8057, 0.0237], ["Be", 0.8861, 0.5126, 0.8278], ["O", 0.3571, 0.8146, 0.2536], ["Be", 0.3086, 0.3274, 0.1011], ["Zr", 0.6264, 0.5289, 0.215], ["O", 0.8843, 0.0185, 0.0751], ["Be", 0.218, 0.7922, 0.677], ["O", 0.6598, 0.8614, 0.3187], ["O", 0.201, 0.498, 0.3524], ["O", 0.4569, 0.3647, 0.5733], ["Zr", 0.3913, 0.1779, 0.55], ["O", 0.3594, 0.0023, 0.5042], ["O", 0.4233, 0.2408, 0.1504], ["O", 0.9518, 0.5381, 0.3779], ["O", 0.8125, 0.5585, 0.1982], ["Be", 0.0717, 0.4771, 0.4235], ["Be", 0.164, 0.1869, 0.6728], ["O", 0.0278, 0.2853, 0.9606], ["O", 0.2158, 0.9291, 0.6841], ["O", 0.904, 0.2455, 0.1694], ["O", 0.6732, 0.2748, 0.6685], ["O", 0.7014, 0.356, 0.2128], ["Be", 0.5908, 0.5698, 0.908], ["Zr", 0.8421, 0.6806, 0.3636], ["Zr", 0.9988, 0.736, 0.8718], ["Be", 0.3437, 0.7922, 0.0956], ["Be", 0.708, 0.8862, 0.4608], ["O", 0.578, 0.846, 0.5278], ["Be", 0.3472, 0.57, 0.0033], ["O", 0.08, 0.3084, 0.7096], ["Be", 0.7138, 0.4009, 0.722], ["Zr", 0.5142, 0.7597, 0.3466], ["O", 0.8504, 0.6431, 0.8048], ["O", 0.6788, 0.8978, 0.074], ["Be", 0.6752, 0.2625, 0.5193], ["O", 0.0149, 0.0518, 0.2988], ["Zr", 0.9468, 0.9731, 0.4984], ["O", 0.3318, 0.7681, 0.5933], ["O", 0.1378, 0.6916, 0.7365], ["O", 0.3108, 0.2698, 0.4042], ["Zr", 0.8469, 0.1864, 0.9979], ["O", 0.6228, 0.4904, 0.7805], ["Zr", 0.1447, 0.1883, 0.339], ["O", 0.6686, 0.6283, 0.3795], ["Be", 0.0297, 0.2276, 0.8234], ["O", 0.8917, 0.1722, 0.8151], ["Be", 0.614, 0.0263, 0.0427], ["Be", 0.5994, 0.7782, 0.0598], ["O", 0.6521, 0.1022, 0.1722], ["O", 0.4493, 0.851, 0.8133], ["O", 0.1031, 0.7171, 0.2621], ["O", 0.5681, 0.2014, 0.4422], ["Be", 0.145, 0.9395, 0.0066], ["Be", 0.9984, 0.4216, 0.9797], ["O", 0.3091, 0.4649, 0.0907], ["O", 0.2999, 0.2134, 0.7073], ["O", 0.2629, 0.052, 0.261], ["O", 0.8349, 0.8136, 0.4937], ["O", 0.5651, 0.6909, 0.1764], ["Be", 0.3204, 0.2773, 0.8405], ["Zr", 0.1514, 0.5011, 0.7234], ["O", 0.85, 0.4236, 0.717], ["O", 0.2886, 0.9213, 0.0264], ["O", 0.0786, 0.8924, 0.1336], ["Zr", 0.5674, 0.2437, 0.2596], ["Zr", 0.8772, 0.3807, 0.2797], ["O", 0.188, 0.2678, 0.1746], ["Be", 0.7192, 0.4131, 0.9888], ["Be", 0.002, 0.7753, 0.1633], ["Be", 0.7616, 0.7329, 0.8602], ["O", 0.3176, 0.5357, 0.6156], ["O", 0.1246, 0.9049, 0.4617], ["O", 0.8401, 0.8405, 0.8933], ["O", 0.9311, 0.1453, 0.5763], ["Zr", 0.1666, 0.5653, 0.1798], ["O", 0.1211, 0.083, 0.051], ["O", 0.7012, 0.2842, 0.9475], ["Be", 0.355, 0.6486, 0.5479], ["Zr", 0.3665, 0.4422, 0.4294], ["O", 0.4806, 0.0444, 0.9862], ["Be", 0.9534, 0.0884, 0.7137], ["Zr", 0.1901, 0.8821, 0.2911], ["O", 0.034, 0.5166, 0.8686], ["O", 0.0273, 0.325, 0.3955], ["O", 0.0943, 0.1092, 0.7735], ["Zr", 0.7761, 0.9724, 0.2354], ["O", 0.4699, 0.2936, 0.8398], ["O", 0.4988, 0.4213, 0.3029], ["O", 0.9697, 0.9514, 0.6792], ["O", 0.8833, 0.8129, 0.2407], ["O", 0.6341, 0.7074, 0.9163], ["O", 0.7803, 0.0127, 0.4229], ["O", 0.0875, 0.892, 0.8864], ["O", 0.7879, 0.3271, 0.4536], ["Be", 0.4885, 0.7385, 0.8919], ["Be", 0.7873, 0.9391, 0.9739], ["Be", 0.9059, 0.5601, 0.0845], ["Zr", 0.9375, 0.3253, 0.5816], ["O", 0.2709, 0.6735, 0.0625], ["O", 0.0193, 0.4698, 0.1242], ["O", 0.4234, 0.6213, 0.4264], ["O", 0.8515, 0.4645, 0.9743], ["O", 0.1745, 0.1268, 0.5306], ["O", 0.7083, 0.0583, 0.9258], ["O", 0.4404, 0.5965, 0.89], ["Be", 0.1325, 0.2249, 0.0362], ["Be", 0.4225, 0.9159, 0.9466], ["O", 0.9798, 0.6814, 0.0522], ["O", 0.281, 0.4172, 0.822], ["Be", 0.1008, 0.969, 0.7642], ["Zr", 0.4459, 0.4481, 0.7423], ["Be", 0.216, 0.9881, 0.5487], ["Zr", 0.6024, 0.1755, 0.8174], ["Zr", 0.3189, 0.0987, 0.0854], ["Zr", 0.4492, 0.9102, 0.6383], ["O", 0.511, 0.0809, 0.6835], ["O", 0.6181, 0.4968, 0.0274]]}, "run_times": ["r²SCAN and HSE06 on the channel's crystal in our DFT code (4 atoms): 11 s on 16 vCPUs (Intel Xeon).", "melt, quench and vibrations of the glass with PET-MAD, 6 runs (120 atoms): 2,564 to 3,360 s each on 4 vCPUs (AMD EPYC).", "r²SCAN relaxation of the glass in our DFT code, 6 runs (120 atoms): 174 to 343 s each on 16 vCPUs (AMD EPYC, Intel Xeon).", "levels of the glass in our DFT code, once with HSE06 and twice with dielectric-dependent PBE0, 6 runs (120 atoms): 174 to 747 s each on 16 vCPUs (AMD EPYC, Intel Xeon).", "melt and quench of the insulator on the channel with PET-MAD, 10 runs (304 atoms): 1,406 to 2,972 s each on 16 vCPUs (AMD EPYC).", "r²SCAN relaxation of the stack in our DFT code, 10 runs (394 atoms): 328 to 767 s each on 16 vCPUs (AMD EPYC, Intel Xeon)."]}